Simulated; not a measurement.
{"formula": "KPb2PuBr8", "space_group": "P2/m", "property": "effective masses", "method": {"name": "r²SCAN+rVV10 without spin–orbit coupling or phonons, as the bare bands' conductivity masses, averaged over each edge's carriers at 300 K", "program": "The DFT code and BoltzTraP2 26.3.1"}, "notes": ["A carrier's mass is the harmonic mean over directions.", "The distance to the next band is the least at one k-point, among the states within 0.1 eV of the edge.", "A density-of-states mass is that of one band with both spins which would hold as many carriers.", "The moments are held in their order, which a real crystal may have lost at 300 K. Another order, even of nearly the same energy, can halve or double a heavy mass.", "Values are capped at 50 mₑ. A heavier mass is only rough, and the interpolation's noise can make it far too light.", "In reality an actinide's 5f bands are much changed by spin–orbit coupling and by correlation, which are left out, so the figures for any edge that is made of them are only a rough guide.", "Coordinates of k are in the reciprocal axes of the conventional cell.", "The remaining notes are on the crystal's structure and ground state.", "A partly filled 5f shell has several states in r²SCAN, and a calculation can end in one that is up to 0.1 eV per atom above the lowest, with another gap and another ranking of the magnetic orders.", "r²SCAN puts the filled 5f levels of plutonium too high and the empty ones too low, so the real gap may be much wider than r²SCAN's, as it was by 1.5 to 2 eV in our tests of three dioxides.", "With spin–orbit coupling a gap in r²SCAN+rVV10 is usually too narrow, so it needn't be nearer the real one than the gap without.", "r²SCAN+rVV10 can choose the wrong magnetic order, or give one to a crystal that really has none."], "caution": "Some of these results are doubtful; see the notes after them.", "values": {"electron_mass_mₑ": 6.0, "electron_masses_by_direction_mₑ": {"along [101]": 2.1, "at 2° from [10−1]": "over 50", "along b": "over 50"}, "electron_density_of_states_mass_mₑ": 6.2, "effective_density_of_conduction_states_at_300_K_per_cm3": 3.8e+20, "conduction_bottom_at": "zone-boundary point k = (0.5, 0.5, −0.5)", "distance_to_the_next_conduction_band_of_its_spin_eV": 0.04, "distance_to_the_conduction_bottom_of_the_other_spin_eV": 1.36, "hole_mass_mₑ": "over 50", "hole_masses_by_direction_mₑ": {"at 4° from [101]": "over 50", "at 2° from [10−1]": "over 50", "along b": "over 50"}, "hole_density_of_states_mass_mₑ": 19, "effective_density_of_valence_states_at_300_K_per_cm3": 2.1e+21, "valence_top_at": "zone-boundary point k = (0, 0.5, 0)", "distance_to_the_next_valence_band_of_its_spin_eV": 0.04, "distance_to_the_valence_top_of_the_other_spin_eV": 0.99}, "structure": {"cell": {"a": 6.769, "b": 9.144, "c": 7.072, "beta": 90.63}, "sites": [["K", "1a", 0, 0, 0], ["Pb", "2l", 0.5, 0.2455, 0.5], ["Pu", "1b", 0, 0.5, 0], ["Br", "2m", 0.2559, 0, 0.6286], ["Br", "2n", 0.234, 0.5, 0.6606], ["Br", "4o", 0.2526, 0.272, 0.1432]], "relaxed_in": "r²SCAN+rVV10", "starting_structure": "a calculated one from the Alexandria database"}, "ground_state": {"method": "r²SCAN+rVV10", "program": "dft", "energy_above_hull_meV_per_atom": 66, "magnetic_order": "ferromagnetic", "kind_of_order_is_decided_in_this_method": false}, "notes_on_the_results": {"notes": ["Electrons, whose edge lies at the zone-boundary point k = (0.5, 0.5, −0.5): 2.06 mₑ along [101], 100 at 2° from [10−1] and 150 along b, with a harmonic mean of 5.98. Their density-of-states mass, that of one band with both spins which would hold as many carriers as all their valleys do, is 6.17 mₑ. At the edge's own wavevector, the next band of its spin lies 0.17 eV higher. Among the states within 0.1 eV of the edge, that vertical distance falls to about 0.04 eV. The other spin's edge lies about 1.36 eV higher.", "The valence band comes within 0.02 eV of its top at the zone-boundary point k = (0.5, 0.5, −0.5) too.", "Holes, whose edge lies at the zone-boundary point k = (0, 0.5, 0): 140 mₑ at 4° from [101], 670 at 2° from [10−1] and 7800 along b, with a harmonic mean of 350. Their band comes within 0.02 eV of that edge at the zone-boundary point k = (0.5, 0.5, −0.5), where the gap counts as direct. Their density-of-states mass, that of one band with both spins which would hold as many carriers as all their valleys do, is 19.3 mₑ. At the edge's own wavevector, the next band of its spin lies 0.05 eV lower. Among the states within 0.1 eV of the edge, that vertical distance falls to about 0.04 eV. The other spin's edge lies about 0.99 eV lower.", "HSE06 puts the valence top at zone-boundary point k = (0, 0.5, 0.5), so the holes' masses may differ from these.", "The gap of these bands, 1.03 eV, is well under HSE06's, 3.27, so their edges may be other states than the real ones, or have other shapes.", "The remaining notes are on the crystal's structure and ground state.", "The ground state's moments on plutonium are the spins alone, without the orbital moments that spin–orbit coupling brings. The real moments on plutonium, and their order, may be quite different, or they may vanish.", "The magnetic order is undecided, since the lowest states are too close to rank with confidence.", "The gap depends on the order: in r²SCAN+rVV10 and on the same k-points, another state, with opposed spins and no net moment, has a gap that is 0.06 eV wider."], "on_the_method": {"known_error": "We have no test on magnets or on bands as narrow as its electrons' and holes', whose masses depend strongly on the functional, and whose real carriers often hop as small polarons."}}, "run_times": {"this_property": ["r²SCAN+rVV10 single point with band energies, 6 runs (12 atoms, 96 k-points, spin-polarised): from 55 s (bands at 320 k-points) to 2.9 min (bands at 259 k-points) on 16 vCPUs, summing to 12 min.", "BoltzTraP2, band interpolation and Boltzmann transport (12 atoms, 5 bands, 519 irreducible k-points): 4 s on 4 vCPUs (AMD EPYC).", "Together these used 3.2 vCPU-hours."]}}